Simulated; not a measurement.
{"formula": "KEuPd4", "space_group": "F-43m", "property": "magnetic ground state among collinear orders", "method": {"name": "r²SCAN", "program": "dft", "known_error": "On compounds whose moments are Eu's in our tests, it told rightly whether a magnet has a net moment or is an antiferromagnet in 40 of 65, gave a net moment to 25 of the 51 antiferromagnets, and gave moments to all 6 that have no magnetic order. Its competing phases and elements may have used any of our builds. Put on one zero, their energies agreed within 0.13 meV per atom in nine of ten, but about one magnetic run in fifty ended in another state."}, "notes": ["The moments are spins alone, and a site's is that within a sphere whose radius is about 0.4 of its atom's shortest bond.", "The polarisation is averaged over about 0.1 eV.", "Eu's filled 4f levels lie too high, and can add states of one spin at the Fermi level, so the polarisation may be far too large.", "r²SCAN puts Eu's filled 4f levels too high, which narrows the gap of a compound of divalent Eu or closes it, and its volume can be 5% too small.", "r²SCAN can choose the wrong magnetic order in a metal."], "caution": "Some of these results are doubtful; see the notes after them.", "values": {"magnetic_order": "ferromagnetic", "kind_of_order_is_decided_in_this_method": false, "net_moment_μB_per_formula_unit": 6.73, "magnetisation_T": 0.67, "site_moments_μB": {"Eu": 6.78, "Pd": -0.06}, "spin_polarisation_at_fermi_level_percent": 67, "list_of_orders": [{"order": "parallel spins", "energy_meV_per_magnetic_atom": 0}, {"order": "spins opposed in half of the Eu–Eu pairs at 5.50 Å", "energy_meV_per_magnetic_atom": 0.4}, {"order": "spins opposed in 2/3 of the Eu–Eu pairs at 5.50 Å", "energy_meV_per_magnetic_atom": 1.3}]}, "structure": {"cell": {"a": 7.779}, "sites": [["K", "4a", 0, 0, 0], ["Eu", "4c", 0.25, 0.25, 0.25], ["Pd", "16e", 0.6248, 0.6248, 0.6248]], "relaxed_in": "r²SCAN", "starting_structure": "a calculated one from the Open Quantum Materials Database"}, "ground_state": {"method": "r²SCAN", "program": "dft", "energy_above_hull_meV_per_atom": 0}, "notes_on_the_results": {"notes": ["By their coarse meshes of k-points, the list's energies can be several meV off.", "The magnetic order is undecided, since the lowest states are too close to rank with confidence. One of them has opposed spins and no net moment, and the values are for another.", "This is the lowest state found from three collinear starts. The list's distances and energies, per Eu, are from rougher runs with fewer k-points, on the structure relaxed from parallel spins. With the full k-points, and relaxed only where that promised a gain, the best other state lies 1.1 meV per Eu higher."]}}